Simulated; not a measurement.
{"formula": "Fr2PdPo2", "space_group": "Immm", "property": "spin–orbit splittings at the band edges", "method": {"name": "r²SCAN with spin–orbit coupling", "program": "dft", "known_error": "In our tests on 11 semiconductors with no atom heavier than tellurium, r²SCAN's split-off energies were typically 5% under the measured ones (in Carrier and Wei, arXiv:cond-mat/0403409), while its gaps are usually too narrow, and its spin splittings have had only one test against measurement (Sakano et al., arXiv:1205.3005)."}, "notes": ["The bands, and so the gap, were made self-consistent with spin–orbit coupling, with no atom moved.", "The crystal has an inversion, which with time reversal keeps every level twofold, so no band's spins are split.", "Coordinates of k are in the reciprocal axes of the conventional cell.", "The remaining notes are on the crystal's structure and ground state.", "Nearly all the compounds of Fr and Po from which the hull is built are copies of like elements' compounds, so a missing competing phase is likelier than usual.", "The ground state's two gaps alone don't show whether spin–orbit coupling has inverted the bands.", "Without spin–orbit coupling, the gap in r²SCAN+rVV10 of a compound of Pb, Bi or Po can be far wider than the real one, as it is in PbTe and Bi₂Te₃.", "With spin–orbit coupling a gap in r²SCAN+rVV10 is usually too narrow, unless the bands are inverted, so it needn't be nearer the real one than the gap without."], "caution": "Some of these results are doubtful; see the notes after them.", "values": {"r²SCAN_gap_without_the_coupling_eV": 0.62, "r²SCAN_gap_with_the_coupling_eV": 0.13, "valence_top_at": "Γ", "conduction_bottom_at": "near k = (0.27, 0.5, 0)", "valence_spin_splitting_meV": 0, "valence_spin_splitting_coefficient_α_eV_Å": 0, "conduction_spin_splitting_meV": 0, "conduction_spin_splitting_coefficient_α_eV_Å": 0}, "structure": {"cell": {"a": 4.183, "b": 8.573, "c": 11.635}, "sites": [["Fr", "4i", 0, 0, 0.3001], ["Pd", "2b", 0, 0.5, 0.5], ["Po", "4g", 0, 0.2093, 0]], "relaxed_in": "r²SCAN+rVV10", "starting_structure": "a guess, made by putting other elements into another crystal's structure, with its cell estimated from like compounds, by learned potentials and a fit to DFT's volumes"}, "ground_state": {"method": "r²SCAN+rVV10", "program": "dft", "energy_above_hull_meV_per_atom": 0, "magnetic_order": "none"}, "notes_on_the_results": {"notes": ["In so narrow a gap the coupling may have inverted the bands, which this calculation doesn't check.", "Without the coupling, neither edge is a threefold level that lies clear of the other bands, so no split-off energy is given."]}, "run_times": {"this_property": ["r²SCAN single point, 2 runs (5 atoms): 24 s (48 k-points) and 59 s (288 k-points) on 4 vCPUs (Intel Xeon).", "r²SCAN single point with band energies, 3 runs (5 atoms, 135 k-points): from 39 s (bands at 25 k-points) to 56 s (bands at 116 k-points) on 4 vCPUs (Intel Xeon), summing to 2.3 min.", "r²SCAN+SOC single point with band energies (5 atoms, 80 k-points, with a search for the band edges over many further k-points): 3.8 min on 16 vCPUs (Intel Xeon).", "Together these used 75 vCPU-minutes."]}}